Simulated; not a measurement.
{"formula": "Cu3TaTeS3", "space_group": "R3m", "property": "phonon spectrum", "method": {"name": "harmonic phonons by finite displacements in r²SCAN", "program": "The DFT code for the forces and phonopy 4.13 for the interpolation, with our own scripts for the force constants and sums", "known_error": "In our tests of r²SCAN on insulators without moments, the highest optical frequency at Γ, without any longitudinal shift, was typically 1.3% from the measured one (91 crystals) and the entropy at 298 K 1.2% (62), with nine in ten within about 6 and 4%, but one soft polar mode was 30% too low."}, "notes": ["The force constants are from frozen waves at 4 distinct wavevectors, on a superlattice that is at least 11 Å across.", "The LO–TO splitting is from Born charges and ε∞ found by perturbation theory with r²SCAN.", "The optical frequencies at Γ are without the shift of the longitudinal modes.", "The sums over the modes are given whether or not the crystal survives to each temperature, and leave out anharmonicity and thermal expansion.", "An instability between the calculated wavevectors could be missed, as could a weak one to a uniform strain.", "The Debye temperature is that of a Debye spectrum with the same mean frequency, and can lie far from the usual one, which rests on the sound waves.", "The dispersion's lines are in the reciprocal axes of the conventional cell, and run from Γ up to the wave that doubles the primitive cell. A point with * is interpolated, which is least sure for the lowest branches, and can make a real mode imaginary. At ζ = 0 the longitudinal modes have their shift for that direction.", "Wavevectors q are in the reciprocal axes of the conventional cell.", "The values leave out spin–orbit coupling.", "The remaining notes are on the crystal's structure and ground state.", "r²SCAN puts Cu's and Ag's filled d levels too high, so such a compound's gap is typically 0.6 to 1.1 eV too narrow, and can close."], "structure": {"cell": {"a": 8.073, "c": 9.37}, "sites": [["Cu", "9b", 0.1631, 0.8369, 0], ["Ta", "3a", 0, 0, 0.1708], ["Te", "3a", 0, 0, 0.4526], ["S", "9b", 0.1788, 0.8212, 0.7524]], "relaxed_in": "r²SCAN", "starting_structure": "a calculated one, made by putting other elements into a structure from the Materials Project or the Crystallography Open Database and relaxing it with the learned potential PET-OMat"}, "values": {"has_imaginary_modes": false, "highest_frequency_cm-1": 420, "optical_frequencies_at_gamma_cm-1": [79, 79, 84, 114, 114, 124, 143, 143, 147, 167, 167, 222, 229, 234, 234, 258, 260, 260, 410, 410, 417], "highest_longitudinal_frequency_at_gamma_cm-1": 420, "frequencies_at_zone_boundary_cm-1": {"q = (1/2, 0, 1/2)": [42, 43, 68, 74, 80, 86, 116, 116, 128, 136, 141, 152, 161, 167, 221, 226, 235, 241, 255, 256, 264, 407, 412, 418], "q = (0, 1/2, 1)": [44, 63, 69, 78, 83, 88, 118, 120, 129, 129, 138, 155, 160, 167, 219, 226, 239, 243, 250, 252, 268, 411, 413, 418], "q = (0, 0, 3/2)": [45, 45, 50, 82, 95, 95, 121, 121, 131, 131, 135, 156, 156, 171, 218, 231, 241, 241, 249, 249, 272, 416, 416, 418]}, "dispersion_cm-1": {"(ζ, 0, 0)": {"ζ = 0": [0, 0, 0, 79, 80, 84, 114, 114, 124, 143, 143, 147, 167, 167, 222, 229, 234, 235, 258, 260, 260, 410, 417, 418], "ζ = 3/8*": [37, 41, 59, 75, 77, 84, 115, 116, 126, 137, 142, 151, 165, 167, 220, 227, 237, 238, 253, 257, 266, 410, 415, 418], "ζ = 3/4*": [55, 55, 65, 74, 82, 88, 118, 120, 129, 131, 138, 156, 162, 166, 220, 227, 239, 243, 251, 252, 268, 411, 413, 418], "ζ = 9/8*": [52, 56, 65, 76, 83, 87, 119, 119, 131, 132, 135, 158, 160, 165, 220, 228, 240, 243, 250, 251, 269, 412, 413, 417], "ζ = 3/2": [44, 63, 69, 78, 83, 88, 118, 120, 129, 129, 138, 155, 160, 167, 219, 226, 239, 243, 250, 252, 268, 411, 413, 418]}, "(ζ, ζ, 0)": {"ζ = 0": [0, 0, 0, 79, 80, 84, 114, 114, 124, 143, 143, 147, 167, 167, 222, 229, 234, 235, 258, 260, 260, 410, 417, 418], "ζ = 1/6*": [29, 33, 47, 76, 78, 84, 115, 115, 125, 139, 142, 150, 166, 167, 221, 227, 236, 237, 254, 258, 264, 410, 416, 418], "ζ = 1/4*": [41, 46, 65, 72, 78, 84, 116, 116, 126, 135, 142, 152, 164, 167, 220, 227, 237, 239, 252, 257, 266, 410, 414, 418], "ζ = 1/3*": [51, 52, 67, 77, 79, 83, 118, 118, 127, 132, 140, 153, 163, 167, 219, 226, 238, 241, 251, 255, 267, 410, 414, 418], "ζ = 1/2": [44, 63, 69, 78, 83, 88, 118, 120, 129, 129, 138, 155, 160, 167, 219, 226, 239, 243, 250, 252, 268, 411, 413, 418]}, "(0, 0, ζ)": {"ζ = 0": [0, 0, 0, 79, 79, 84, 114, 114, 124, 143, 143, 147, 167, 167, 222, 230, 234, 234, 259, 260, 260, 410, 410, 420], "ζ = 3/8*": [28, 28, 43, 79, 79, 81, 115, 115, 125, 141, 141, 150, 165, 165, 223, 228, 236, 236, 258, 258, 261, 409, 409, 418], "ζ = 3/4*": [51, 51, 71, 72, 80, 80, 118, 118, 128, 137, 137, 159, 162, 162, 223, 227, 240, 240, 253, 253, 265, 410, 410, 417], "ζ = 9/8*": [51, 51, 59, 80, 89, 89, 120, 120, 132, 132, 133, 158, 158, 168, 220, 229, 242, 242, 250, 250, 270, 414, 414, 417], "ζ = 3/2": [45, 45, 50, 82, 95, 95, 121, 121, 131, 131, 135, 156, 156, 171, 218, 231, 241, 241, 249, 249, 272, 416, 416, 418]}}, "density_of_states": {"bin_width_cm-1": 25, "percent_of_modes": [0, 4, 10, 10, 9, 12, 12, 0, 4, 13, 12, 0, 0, 0, 0, 0, 12]}, "mean_frequency_cm-1": 186, "mean_frequency_by_element_cm-1": {"Cu": 127, "Ta": 160, "Te": 122, "S": 274}, "debye_temperature_of_the_mean_frequency_K": 356, "widest_gap_cm-1": 135, "branch_groups": [{"branches": 6, "range_cm-1": [0, 95], "kinetic_energy_percent": {"Cu": 51, "Te": 21, "Ta": 16, "S": 12}}, {"branches": 8, "range_cm-1": [114, 171], "kinetic_energy_percent": {"Cu": 63, "Ta": 16, "Te": 15}}, {"branches": 7, "range_cm-1": [218, 272], "kinetic_energy_percent": {"S": 75, "Cu": 12}}, {"branches": 3, "range_cm-1": [407, 420], "kinetic_energy_percent": {"S": 86, "Ta": 13}}], "zero_point_energy_meV_per_atom": 34.6, "vibrational_free_energy_meV_per_atom": {"50 K": 34, "100 K": 30, "200 K": 10, "298 K": -19, "600 K": -153, "1000 K": -388}, "vibrational_entropy_J_per_K_mol_atoms": {"50 K": 4.2, "100 K": 11.9, "200 K": 24.6, "298 K": 33.4, "600 K": 50.0, "1000 K": 62.6}, "isochoric_heat_capacity_J_per_K_mol_atoms": {"50 K": 7.5, "100 K": 14.9, "200 K": 21.0, "298 K": 22.9, "600 K": 24.4, "1000 K": 24.7}, "isochoric_specific_heat_at_298_K_J_per_g_K": 0.308, "mean_on_site_force_constant_N_per_m": {"Cu": 72, "Ta": 407, "Te": 139, "S": 162}, "rms_displacement_along_one_axis_at_298_K_Å": {"Cu": 0.119, "Ta": 0.078, "Te": 0.099, "S": 0.098}, "rms_displacement_along_one_axis_at_0_K_Å": {"Cu": 0.051, "Ta": 0.03, "Te": 0.038, "S": 0.05}, "rms_displacement_by_axis_at_298_K_Å": {"Cu": {"c": 0.115, "perpendicular to c": 0.121}, "Ta": {"c": 0.076, "perpendicular to c": 0.078}, "Te": {"c": 0.084, "perpendicular to c": 0.105}, "S": {"c": 0.1, "perpendicular to c": 0.097}}}, "ground_state": {"method": "r²SCAN", "program": "dft", "energy_above_hull_meV_per_atom": 0, "magnetic_order": "none"}, "notes_on_the_results": {"notes": ["The zone's boundary is listed only where a wave doubles the cell. The softest mode there has 35% of its kinetic energy on Ta, 33% on Cu, 16% on S and 16% on Te. Cu moves furthest."]}, "run_times": {"this_property": ["r²SCAN single point, 13 runs (8 atoms, 128 k-points): 17 to 26 s each on 4 vCPUs (AMD EPYC), summing to 5.3 min.", "r²SCAN single point, 34 runs (16 atoms): from 9 s to 16 s (both of those: 64 k-points) on 16 vCPUs (AMD EPYC), summing to 7.8 min.", "r²SCAN DFPT permittivity and Born charges with their ground state (8 atoms, 108 k-points, further k-points of its own for the field's response): 18 s on 16 vCPUs (AMD EPYC).", "phonopy, phonon spectrum and thermal properties from given force constants (8 atoms): 2 s on 4 vCPUs (AMD EPYC).", "phonopy, phonon density of states from given force constants (8 atoms): 2 s on 4 vCPUs (AMD EPYC).", "phonopy, phonon dispersion from given force constants (8 atoms): 1 s on 4 vCPUs (AMD EPYC).", "Together these used 2.5 vCPU-hours."]}}